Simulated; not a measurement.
{"series": "Responses to fields and strains: GaN with 8 X on cation sites and 8 Hf on cation sites, in a cell of 48 formula units, as a film at -2% strain", "what_changes": "the element X", "about": "These values are gathered from the members' own records, and the series may have further members that aren't given here. A pair of members is compared in the methods that have both. The methods disagree on it if two put it in opposite orders, each by more than any stated margin, and it's otherwise too close to tell if one is within that margin. Signs are counted likewise. A percentage is null where the mean size is within the margin. Agreement between methods doesn't show that they're right.", "quantities": [{"quantity": "the wurtzite phase's static permittivity along c", "methods_and_checks": ["DFT, for one domain at 0 K, from structures that the learned potential PET-MAD proposed. Each functional has its own relaxations. Against measurements, the static permittivity of stress-free cells in r²SCAN+rVV10 had errors of +0 to +1% (2 values) in GaN."], "members": [{"member": "Mg", "r²SCAN+rVV10": 11.44, "r²SCAN": 11.5, "PBEsol": 12.16, "LDA": 11.8}, {"member": "Ca", "r²SCAN+rVV10": 12.51, "r²SCAN": 12.69, "PBEsol": 13.25, "LDA": 12.77}, {"member": "Zn", "r²SCAN+rVV10": 12.15, "r²SCAN": 12.22, "PBEsol": 12.9, "LDA": 12.48}], "agreement": {"margin": 0.05, "all methods": {"on_each_member's_sign": {"agree": 3, "disagree": 0}, "on_each_pair's_order": {"agree": 3, "disagree": 0}}, "r²SCAN against r²SCAN+rVV10": {"on_each_member's_sign": {"agree": 3, "disagree": 0}, "on_each_pair's_order": {"agree": 3, "disagree": 0}, "mean_difference": 0.103, "mean_absolute_difference_as_percent_of_the_mean_size": 0.9, "mean_absolute_difference_in_changes_between_members_as_percent_of_their_mean_size": 11.2}, "PBEsol against r²SCAN+rVV10": {"on_each_member's_sign": {"agree": 3, "disagree": 0}, "on_each_pair's_order": {"agree": 3, "disagree": 0}, "mean_difference": 0.737, "mean_absolute_difference_as_percent_of_the_mean_size": 6.1, "mean_absolute_difference_in_changes_between_members_as_percent_of_their_mean_size": 2.8}, "LDA against r²SCAN+rVV10": {"on_each_member's_sign": {"agree": 3, "disagree": 0}, "on_each_pair's_order": {"agree": 3, "disagree": 0}, "mean_difference": 0.317, "mean_absolute_difference_as_percent_of_the_mean_size": 2.6, "mean_absolute_difference_in_changes_between_members_as_percent_of_their_mean_size": 9.3}}}, {"quantity": "the wurtzite phase's e33, in C/m²", "methods_and_checks": ["DFT, for one domain at 0 K, from structures that the learned potential PET-MAD proposed. Each functional has its own relaxations. This quantity wasn't checked against measurements in GaN."], "members": [{"member": "Mg", "r²SCAN+rVV10": 1.08, "r²SCAN": 0.99, "PBEsol": 1.02, "LDA": 1.12}, {"member": "Ca", "r²SCAN+rVV10": 0.88, "r²SCAN": 0.79, "PBEsol": 0.84, "LDA": 0.92}, {"member": "Zn", "r²SCAN+rVV10": 0.97, "r²SCAN": 0.86, "PBEsol": 0.91, "LDA": 1.01}], "agreement": {"margin": 0.015, "all methods": {"on_each_member's_sign": {"agree": 3, "disagree": 0}, "on_each_pair's_order": {"agree": 3, "disagree": 0}}, "r²SCAN against r²SCAN+rVV10": {"on_each_member's_sign": {"agree": 3, "disagree": 0}, "on_each_pair's_order": {"agree": 3, "disagree": 0}, "mean_difference": -0.0967, "mean_absolute_difference_as_percent_of_the_mean_size": 9.9, "mean_absolute_difference_in_changes_between_members_as_percent_of_their_mean_size": 10.0}, "PBEsol against r²SCAN+rVV10": {"on_each_member's_sign": {"agree": 3, "disagree": 0}, "on_each_pair's_order": {"agree": 3, "disagree": 0}, "mean_difference": -0.0533, "mean_absolute_difference_as_percent_of_the_mean_size": 5.5, "mean_absolute_difference_in_changes_between_members_as_percent_of_their_mean_size": 10.0}, "LDA against r²SCAN+rVV10": {"on_each_member's_sign": {"agree": 3, "disagree": 0}, "on_each_pair's_order": {"agree": 3, "disagree": 0}, "mean_difference": 0.04, "mean_absolute_difference_as_percent_of_the_mean_size": 4.1, "mean_absolute_difference_in_changes_between_members_as_percent_of_their_mean_size": 0.0}}}, {"quantity": "the wurtzite phase's d33 with its plane clamped, in pm/V", "methods_and_checks": ["DFT, for one domain at 0 K, from structures that the learned potential PET-MAD proposed. Each functional has its own relaxations. This quantity wasn't checked against measurements in GaN."], "members": [{"member": "Mg", "r²SCAN+rVV10": 3.57, "r²SCAN": 3.28, "PBEsol": 3.58, "LDA": 3.69}, {"member": "Ca", "r²SCAN+rVV10": 3.34, "r²SCAN": 3.03, "PBEsol": 3.34, "LDA": 3.45}, {"member": "Zn", "r²SCAN+rVV10": 2.99, "r²SCAN": 2.68, "PBEsol": 2.95, "LDA": 3.09}], "agreement": {"margin": 0.05, "all methods": {"on_each_member's_sign": {"agree": 3, "disagree": 0}, "on_each_pair's_order": {"agree": 3, "disagree": 0}}, "r²SCAN against r²SCAN+rVV10": {"on_each_member's_sign": {"agree": 3, "disagree": 0}, "on_each_pair's_order": {"agree": 3, "disagree": 0}, "mean_difference": -0.303, "mean_absolute_difference_as_percent_of_the_mean_size": 9.2, "mean_absolute_difference_in_changes_between_members_as_percent_of_their_mean_size": 3.4}, "PBEsol against r²SCAN+rVV10": {"on_each_member's_sign": {"agree": 3, "disagree": 0}, "on_each_pair's_order": {"agree": 3, "disagree": 0}, "mean_difference": -0.01, "mean_absolute_difference_as_percent_of_the_mean_size": 0.5, "mean_absolute_difference_in_changes_between_members_as_percent_of_their_mean_size": 8.6}, "LDA against r²SCAN+rVV10": {"on_each_member's_sign": {"agree": 3, "disagree": 0}, "on_each_pair's_order": {"agree": 3, "disagree": 0}, "mean_difference": 0.11, "mean_absolute_difference_as_percent_of_the_mean_size": 3.3, "mean_absolute_difference_in_changes_between_members_as_percent_of_their_mean_size": 3.4}}}, {"quantity": "the wurtzite phase's thickness coupling kt², in %", "methods_and_checks": ["DFT, for one domain at 0 K, from structures that the learned potential PET-MAD proposed. Each functional has its own relaxations. This quantity wasn't checked against measurements in GaN."], "members": [{"member": "Mg", "r²SCAN+rVV10": 3.7, "r²SCAN": 3.1, "PBEsol": 3.3, "LDA": 3.8}, {"member": "Ca", "r²SCAN+rVV10": 2.6, "r²SCAN": 2.1, "PBEsol": 2.3, "LDA": 2.7}, {"member": "Zn", "r²SCAN+rVV10": 2.6, "r²SCAN": 2.1, "PBEsol": 2.3, "LDA": 2.8}], "agreement": {"margin": 0.15, "all methods": {"on_each_member's_sign": {"agree": 3, "disagree": 0}, "on_each_pair's_order": {"agree": 2, "disagree": 0, "too_close_to_tell": 1}}, "r²SCAN against r²SCAN+rVV10": {"on_each_member's_sign": {"agree": 3, "disagree": 0}, "on_each_pair's_order": {"agree": 2, "disagree": 0, "too_close_to_tell": 1}, "mean_difference": -0.533, "mean_absolute_difference_as_percent_of_the_mean_size": 18.0, "mean_absolute_difference_in_changes_between_members_as_percent_of_their_mean_size": 9.1}, "PBEsol against r²SCAN+rVV10": {"on_each_member's_sign": {"agree": 3, "disagree": 0}, "on_each_pair's_order": {"agree": 2, "disagree": 0, "too_close_to_tell": 1}, "mean_difference": -0.333, "mean_absolute_difference_as_percent_of_the_mean_size": 11.2, "mean_absolute_difference_in_changes_between_members_as_percent_of_their_mean_size": 9.1}, "LDA against r²SCAN+rVV10": {"on_each_member's_sign": {"agree": 3, "disagree": 0}, "on_each_pair's_order": {"agree": 2, "disagree": 0, "too_close_to_tell": 1}, "mean_difference": 0.133, "mean_absolute_difference_as_percent_of_the_mean_size": 4.5, "mean_absolute_difference_in_changes_between_members_as_percent_of_their_mean_size": 9.1}}}, {"quantity": "the wurtzite phase's C33, in GPa", "methods_and_checks": ["DFT, for one domain at 0 K, from structures that the learned potential PET-MAD proposed. Each functional has its own relaxations. Against measurements, the stiffness of stress-free cells in r²SCAN+rVV10 had errors of −2 to +5% (5 values) in GaN."], "members": [{"member": "Mg", "r²SCAN+rVV10": 302.0, "r²SCAN": 301.0, "PBEsol": 286.0, "LDA": 302.0}, {"member": "Ca", "r²SCAN+rVV10": 263.0, "r²SCAN": 260.0, "PBEsol": 250.0, "LDA": 267.0}, {"member": "Zn", "r²SCAN+rVV10": 324.0, "r²SCAN": 322.0, "PBEsol": 309.0, "LDA": 328.0}], "agreement": {"margin": 1.5, "all methods": {"on_each_member's_sign": {"agree": 3, "disagree": 0}, "on_each_pair's_order": {"agree": 3, "disagree": 0}}, "r²SCAN against r²SCAN+rVV10": {"on_each_member's_sign": {"agree": 3, "disagree": 0}, "on_each_pair's_order": {"agree": 3, "disagree": 0}, "mean_difference": -2.0, "mean_absolute_difference_as_percent_of_the_mean_size": 0.7, "mean_absolute_difference_in_changes_between_members_as_percent_of_their_mean_size": 3.3}, "PBEsol against r²SCAN+rVV10": {"on_each_member's_sign": {"agree": 3, "disagree": 0}, "on_each_pair's_order": {"agree": 3, "disagree": 0}, "mean_difference": -14.7, "mean_absolute_difference_as_percent_of_the_mean_size": 4.9, "mean_absolute_difference_in_changes_between_members_as_percent_of_their_mean_size": 4.9}, "LDA against r²SCAN+rVV10": {"on_each_member's_sign": {"agree": 3, "disagree": 0}, "on_each_pair's_order": {"agree": 3, "disagree": 0}, "mean_difference": 2.67, "mean_absolute_difference_as_percent_of_the_mean_size": 0.9, "mean_absolute_difference_in_changes_between_members_as_percent_of_their_mean_size": 6.6}}}]}